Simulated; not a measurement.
{"material": "amorphous Ge₂₃Se₇₇", "family": "chalcogenide glasses", "design": {"Ge": 23, "As": 0, "Sb": 0, "Si": 0, "Ga": 0, "chalcogens": {"Se": 100}}, "nominal_atomic_percent": {"Ge": 23, "Se": 77.0}, "method": "A learned potential (a NEP fitted to r²SCAN-D3) cooled 16 melts of about 400 atoms from 1400 K at 0.5 K/ps in LAMMPS. The melts were cooled under 0.1 GPa, which was then released. The densities and neighbours are the potential's, at 300 K, over the 16 that stayed amorphous. The mean coordination counts an atom's neighbours, which lie within 1.18 times the sum of the covalent radii. The neighbours are counted in the same way. The rest are means over small cells, which the potential quenched faster. r²SCAN-D3 in the DFT code relaxed the atoms without spin, in a cell whose volume the potential had set, and HSE06 was run on the result. A gap lies between a cell's highest filled and lowest empty levels at Γ. The gap without tail states leaves about four orbitals per hundred atoms out of each band. The formation energy is from the elements' crystals, with no correction. The quench is many orders of magnitude faster than any real melt's, and the glass has no hydrogen or pores, so a deposited film may be denser or lighter. This composition may crystallise or unmix when it is really melted. In tests r²SCAN-D3 lowered the potential's resting cells by 20 to 75 meV/atom, so the potential's structures are approximate.", "check_against_measurements": {"summary": "This method's density was compared with 44 bulk chalcogenide glasses. It was 5% low on average and 12% low at worst, and a change between any two was off by 4.4% (root mean square). Between like glasses of one series it did no better than keeping the volume of an atom constant. The error follows the composition, for a reason that is unchecked. Ge–As–Se glasses with at most 25% Ge and at least 60% Se were 6 to 10% too light and GeS₂ 12%, while selenides with 33 to 40% Ge were within 2%, glasses with Ga within about 3%, and tellurides 0 to 5% too light. The number density is the same quantity over the known mean mass, so it has the same errors. No deposited film was compared, and nor was any gap, formation energy or coordination number.", "properties": {"density": {"bar": "met", "least_change_taken_as_resolved": "13%"}, "number density": {"bar": "met", "least_change_taken_as_resolved": "13%"}}}, "density_g_per_cm3": {"mean": 3.911, "standard_error": 0.013}, "atoms_per_nm3": {"mean": 30.387, "standard_error": 0.099}, "mean_coordination": {"mean": 2.462, "standard_error": 0.001}, "formation_energy_ev_per_atom": {"mean": -0.117, "standard_error": 0.004}, "r2scan_gap_ev": {"mean": 1.202, "standard_error": 0.128}, "r2scan_gap_without_tail_states_ev": {"mean": 1.76, "standard_error": 0.041}, "hse06_gap_ev": {"mean": 1.778, "standard_error": 0.155}, "hse06_gap_without_tail_states_ev": {"mean": 2.368, "standard_error": 0.051}, "each_glass_density_g_per_cm3": [3.903, 3.885, 3.888, 4.0, 3.886, 3.913, 3.888, 3.796, 3.948, 3.87, 3.885, 3.934, 3.888, 3.99, 3.971, 3.936], "neighbours": {"Ge": {"Ge": {"number": 0.001, "distance_angstrom": 2.774}, "Se": {"number": 4.0, "distance_angstrom": 2.389}}, "Se": {"Ge": {"number": 1.195, "distance_angstrom": 2.389}, "Se": {"number": 0.807, "distance_angstrom": 2.365}}}, "small_cells": {"asked": 6, "relaxed": 6, "with_hse06": 6, "whose_relaxation_ended_early": 0, "with_crystalline_order": 0}, "run_times": ["a learned potential's quench at 0.5 K/ps in LAMMPS, 4 melts to a run, 4 runs (400 atoms): 5,763 to 5,833 s each on 4 vCPUs (AMD EPYC).", "a learned potential's quench of 6 small cells in LAMMPS (79 atoms): 194 s on 4 vCPUs (AMD EPYC).", "r²SCAN-D3 relaxation, 6 runs (79 to 81 atoms): 131 to 389 s each on 16 vCPUs (AMD EPYC, Intel Xeon).", "r²SCAN-D3 single point, 6 runs (79 to 81 atoms): 7 to 13 s each on 16 vCPUs (AMD EPYC, Intel Xeon).", "HSE06 single point, 6 runs (79 to 81 atoms): 31 to 54 s each on 16 vCPUs (AMD EPYC, Intel Xeon)."]}